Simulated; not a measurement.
{"series": "Sb in silicides, on a non-metal's site", "what_changes": "the host", "about": "These values are gathered from the members' own records, and the series may have further members that aren't given here. A pair of members is compared in the methods that have both. The methods disagree on it if two put it in opposite orders, each by more than any stated margin, and it's otherwise too close to tell if one is within that margin. Signs are counted likewise. A percentage is null where the mean size is within the margin. Agreement between methods doesn't show that they're right.", "quantities": [{"quantity": "the solution energy from the guest's element, with the replaced atom going to its own pure element, in eV", "methods_and_checks": [{"for": ["C49 TiSi₂ (Si site)", "TiSi (Si site)", "TiSi₂ (Si site)", "Ti₅Si₃ (Si site)", "CoSi₂ (Si site)", "NiSi (Si site)", "NiSi₂ (Si site)", "Ni₂Si (Si site)", "ZrSi₂ (Si site)", "NbSi₂ (Si site)", "MoSi₂ (Si site)", "Mo₃Si (Si site)", "CsCl-type RuSi (Si site)", "RhSi (Si site)", "Pd₂Si (Si site)", "TaSi₂ (Si site)", "WSi₂ (Si site)", "IrSi (Si site)"], "about": "Calculated in the DFT code at 0 K, at r²SCAN's structures, which began from a learned potential's search. The other methods are single points. These solution energies haven't been checked against measurements."}, {"for": ["VSi₂ (Si site)", "CoSi (Si site)"], "about": "The other methods are single points. These solution energies haven't been checked against measurements."}], "members": [{"member": "C49 TiSi₂ (Si site)", "r²SCAN": 1.65, "PBEsol": 1.7, "RPBE": 1.63, "optB86b-vdW": 1.61}, {"member": "TiSi (Si site)", "r²SCAN": 1.96, "PBEsol": 1.92, "RPBE": 1.95, "optB86b-vdW": 1.88}, {"member": "TiSi₂ (Si site)", "r²SCAN": 1.11, "PBEsol": 1.12, "RPBE": 1.14, "optB86b-vdW": 1.06}, {"member": "Ti₅Si₃ (Si site)", "r²SCAN": 0.94, "PBEsol": 0.96, "RPBE": 1.04, "optB86b-vdW": 0.95}, {"member": "VSi₂ (Si site)"}, {"member": "CoSi (Si site)"}, {"member": "CoSi₂ (Si site)", "r²SCAN": 1.73, "PBEsol": 1.72, "RPBE": 1.67, "optB86b-vdW": 1.68}, {"member": "NiSi (Si site)", "r²SCAN": 1.7, "PBEsol": 1.7, "RPBE": 1.59, "optB86b-vdW": 1.59}, {"member": "NiSi₂ (Si site)", "r²SCAN": 2.13, "PBEsol": 1.94, "RPBE": 1.74, "optB86b-vdW": 1.77}, {"member": "Ni₂Si (Si site)", "r²SCAN": 2.22, "PBEsol": 2.2, "RPBE": 2.02, "optB86b-vdW": 2.05}, {"member": "ZrSi₂ (Si site)", "r²SCAN": 0.81, "PBEsol": 0.91, "RPBE": 0.91, "optB86b-vdW": 0.87}, {"member": "NbSi₂ (Si site)", "r²SCAN": 1.51, "PBEsol": 1.51, "RPBE": 1.55, "optB86b-vdW": 1.45}, {"member": "MoSi₂ (Si site)", "note": "Its own record lists a doubt.", "r²SCAN": 2.29, "PBEsol": 2.23, "RPBE": 2.24, "optB86b-vdW": 2.15}, {"member": "Mo₃Si (Si site)", "r²SCAN": 1.96, "PBEsol": 1.97, "RPBE": 1.96, "optB86b-vdW": 1.9}, {"member": "CsCl-type RuSi (Si site)", "r²SCAN": 3.05, "PBEsol": 2.93, "RPBE": 2.82, "optB86b-vdW": 2.78}, {"member": "RhSi (Si site)", "r²SCAN": 1.41, "PBEsol": 1.55, "RPBE": 1.41, "optB86b-vdW": 1.37}, {"member": "Pd₂Si (Si site)", "r²SCAN": 0.75, "PBEsol": 0.95, "RPBE": 0.76, "optB86b-vdW": 0.82}, {"member": "TaSi₂ (Si site)", "r²SCAN": 1.95, "PBEsol": 1.9, "RPBE": 1.93}, {"member": "WSi₂ (Si site)", "note": "Its own record lists a doubt.", "r²SCAN": 2.76, "PBEsol": 2.67, "RPBE": 2.7, "optB86b-vdW": 2.59}, {"member": "IrSi (Si site)", "r²SCAN": 1.43, "PBEsol": 1.53, "RPBE": 1.44, "optB86b-vdW": 1.38}]}, {"quantity": "the migration barrier of the guest and a vacancy as a pair, along the easiest direction, in eV", "methods_and_checks": [{"for": ["C49 TiSi₂ (Si site)", "TiSi (Si site)", "TiSi₂ (Si site)", "CoSi₂ (Si site)", "NiSi (Si site)", "NiSi₂ (Si site)", "ZrSi₂ (Si site)", "NbSi₂ (Si site)", "MoSi₂ (Si site)", "CsCl-type RuSi (Si site)", "RhSi (Si site)", "TaSi₂ (Si site)", "WSi₂ (Si site)", "IrSi (Si site)"], "about": "Calculated in the DFT code at 0 K, at r²SCAN's structures, which began from a learned potential's search. The other methods are single points. In compounds, activation energies were on average 51% off the measured ones, and 9 of 10 were too high. That misses our mark for the values."}, {"for": ["VSi₂ (Si site)", "CoSi (Si site)"], "about": "The other methods are single points. In compounds, activation energies were on average 51% off the measured ones, and 9 of 10 were too high. That misses our mark for the values."}], "members": [{"member": "C49 TiSi₂ (Si site)", "r²SCAN": 1.27, "PBEsol": 1.1, "RPBE": 1.1, "optB86b-vdW": 1.07}, {"member": "TiSi (Si site)", "r²SCAN": 3.94, "PBEsol": 3.98, "RPBE": 3.61, "optB86b-vdW": 3.81}, {"member": "TiSi₂ (Si site)", "r²SCAN": 0.94, "PBEsol": 1.05, "RPBE": 0.94, "optB86b-vdW": 0.9}, {"member": "VSi₂ (Si site)"}, {"member": "CoSi (Si site)"}, {"member": "CoSi₂ (Si site)", "note": "A host atom's hop limits the path, and atoms can take wrong sites well under its top. Cycles with two host atoms on wrong sites weren't tried, so the barrier is an upper bound. Its own record lists a doubt.", "PBEsol": 1.66, "RPBE": 1.58, "optB86b-vdW": 1.6}, {"member": "NiSi (Si site)", "note": "A host atom's hop limits the path, and atoms can take wrong sites well under its top. Cycles with two host atoms on wrong sites weren't tried, so the barrier is an upper bound. Its own record lists a doubt.", "r²SCAN": 1.51, "PBEsol": 1.61, "RPBE": 1.39, "optB86b-vdW": 1.49}, {"member": "NiSi₂ (Si site)", "note": "A host atom's hop limits the path, and atoms can take wrong sites well under its top. Cycles with two host atoms on wrong sites weren't tried, so the barrier is an upper bound. Its own record lists a doubt.", "r²SCAN": 1.58, "PBEsol": 1.43, "RPBE": 1.37, "optB86b-vdW": 1.36}, {"member": "ZrSi₂ (Si site)", "r²SCAN": 1.05, "PBEsol": 0.93, "RPBE": 0.89, "optB86b-vdW": 0.91}, {"member": "NbSi₂ (Si site)", "r²SCAN": 1.19, "PBEsol": 1.21, "RPBE": 1.14, "optB86b-vdW": 1.1}, {"member": "MoSi₂ (Si site)", "note": "Its own record lists a doubt.", "r²SCAN": 0.99, "PBEsol": 0.97, "RPBE": 0.9, "optB86b-vdW": 0.9}, {"member": "CsCl-type RuSi (Si site)", "r²SCAN": 2.83, "PBEsol": 2.78, "RPBE": 2.53, "optB86b-vdW": 2.57}, {"member": "RhSi (Si site)", "r²SCAN": 1.54, "PBEsol": 1.51, "RPBE": 1.43, "optB86b-vdW": 1.49}, {"member": "TaSi₂ (Si site)", "r²SCAN": 1.26, "PBEsol": 1.26, "RPBE": 1.19, "optB86b-vdW": 1.16}, {"member": "WSi₂ (Si site)", "note": "Its own record lists a doubt.", "r²SCAN": 1.08, "PBEsol": 1.05, "RPBE": 0.98, "optB86b-vdW": 0.98}, {"member": "IrSi (Si site)", "note": "A host atom's hop limits the path, and atoms can take wrong sites well under its top. Cycles with two host atoms on wrong sites weren't tried, so the barrier is an upper bound. Its own record lists a doubt.", "r²SCAN": 1.52, "PBEsol": 1.59, "RPBE": 1.41, "optB86b-vdW": 1.47}]}, {"quantity": "the activation energy at a fixed concentration of vacancies, in eV", "methods_and_checks": [{"for": ["C49 TiSi₂ (Si site)", "TiSi (Si site)", "TiSi₂ (Si site)", "CoSi₂ (Si site)", "NiSi (Si site)", "NiSi₂ (Si site)", "ZrSi₂ (Si site)", "NbSi₂ (Si site)", "MoSi₂ (Si site)", "CsCl-type RuSi (Si site)", "RhSi (Si site)", "TaSi₂ (Si site)", "WSi₂ (Si site)", "IrSi (Si site)"], "about": "Calculated in the DFT code at 0 K, at r²SCAN's structures, which began from a learned potential's search. The other methods are single points. In compounds, activation energies were on average 51% off the measured ones, and 9 of 10 were too high. That misses our mark for the values."}, {"for": ["VSi₂ (Si site)", "CoSi (Si site)"], "about": "The other methods are single points. In compounds, activation energies were on average 51% off the measured ones, and 9 of 10 were too high. That misses our mark for the values."}]}, {"quantity": "the binding energy of the lowest pair of the guest and a vacancy, positive where they attract, in eV", "methods_and_checks": [{"for": ["C49 TiSi₂ (Si site)", "TiSi (Si site)", "TiSi₂ (Si site)", "CoSi₂ (Si site)", "NiSi (Si site)", "NiSi₂ (Si site)", "ZrSi₂ (Si site)", "NbSi₂ (Si site)", "MoSi₂ (Si site)", "CsCl-type RuSi (Si site)", "RhSi (Si site)", "TaSi₂ (Si site)", "WSi₂ (Si site)", "IrSi (Si site)"], "about": "Calculated in the DFT code at 0 K, at r²SCAN's structures, which began from a learned potential's search. The other methods are single points. In compounds, activation energies were on average 51% off the measured ones, and 9 of 10 were too high. That misses our mark for the values."}, {"for": ["VSi₂ (Si site)", "CoSi (Si site)"], "about": "The other methods are single points. In compounds, activation energies were on average 51% off the measured ones, and 9 of 10 were too high. That misses our mark for the values."}], "members": [{"member": "C49 TiSi₂ (Si site)", "r²SCAN": 0.77, "PBEsol": 0.8, "RPBE": 0.71, "optB86b-vdW": 0.77}, {"member": "TiSi (Si site)", "r²SCAN": 1.09, "PBEsol": 1.03, "RPBE": 1.02, "optB86b-vdW": 1.02}, {"member": "TiSi₂ (Si site)", "r²SCAN": 0.51, "PBEsol": 0.51, "RPBE": 0.5, "optB86b-vdW": 0.5}, {"member": "VSi₂ (Si site)"}, {"member": "CoSi (Si site)"}, {"member": "CoSi₂ (Si site)", "note": "A host atom's hop limits the path, and atoms can take wrong sites well under its top. Cycles with two host atoms on wrong sites weren't tried, so the barrier is an upper bound. Its own record lists a doubt.", "r²SCAN": 0.36, "PBEsol": 0.35, "RPBE": 0.34, "optB86b-vdW": 0.36}, {"member": "NiSi (Si site)", "note": "A host atom's hop limits the path, and atoms can take wrong sites well under its top. Cycles with two host atoms on wrong sites weren't tried, so the barrier is an upper bound. Its own record lists a doubt.", "r²SCAN": 0.53, "PBEsol": 0.51, "RPBE": 0.5, "optB86b-vdW": 0.49}, {"member": "NiSi₂ (Si site)", "note": "A host atom's hop limits the path, and atoms can take wrong sites well under its top. Cycles with two host atoms on wrong sites weren't tried, so the barrier is an upper bound. Its own record lists a doubt.", "r²SCAN": 0.76, "PBEsol": 0.73, "RPBE": 0.69, "optB86b-vdW": 0.7}, {"member": "ZrSi₂ (Si site)", "r²SCAN": 0.21, "PBEsol": 0.23, "RPBE": 0.2, "optB86b-vdW": 0.24}, {"member": "NbSi₂ (Si site)", "r²SCAN": 0.67, "PBEsol": 0.65, "RPBE": 0.64, "optB86b-vdW": 0.63}, {"member": "MoSi₂ (Si site)", "note": "Its own record lists a doubt.", "r²SCAN": 1.04, "PBEsol": 0.91, "RPBE": 0.9, "optB86b-vdW": 0.91}, {"member": "CsCl-type RuSi (Si site)", "r²SCAN": 0.57, "PBEsol": 0.53, "RPBE": 0.51, "optB86b-vdW": 0.51}, {"member": "RhSi (Si site)", "r²SCAN": 0.41, "PBEsol": 0.42, "RPBE": 0.39, "optB86b-vdW": 0.38}, {"member": "TaSi₂ (Si site)", "r²SCAN": 0.74, "PBEsol": 0.7, "RPBE": 0.69, "optB86b-vdW": 0.69}, {"member": "WSi₂ (Si site)", "note": "Its own record lists a doubt.", "r²SCAN": 1.11, "PBEsol": 1.01, "RPBE": 1.0, "optB86b-vdW": 1.01}, {"member": "IrSi (Si site)", "note": "A host atom's hop limits the path, and atoms can take wrong sites well under its top. Cycles with two host atoms on wrong sites weren't tried, so the barrier is an upper bound. Its own record lists a doubt.", "r²SCAN": 0.47, "PBEsol": 0.47, "RPBE": 0.45, "optB86b-vdW": 0.44}]}]}